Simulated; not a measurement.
{"series": "Al adatoms on faces of Ni", "what_changes": "the face", "about": "These values are gathered from the members' own records, and the series may have further members that aren't given here. A pair of members is compared in the methods that have both. The methods disagree on it if two put it in opposite orders, each by more than any stated margin, and it's otherwise too close to tell if one is within that margin. Signs are counted likewise. A percentage is null where the mean size is within the margin. Agreement between methods doesn't show that they're right.", "quantities": [{"quantity": "barrier for hopping, in the easiest direction, in eV", "methods_and_checks": ["Plane-wave PAW in the DFT code. Sites and paths were searched on a learned potential that was corrected to each member's first method, and were converged in every semilocal one, while any hybrid's values are single points. A barrier for hopping is the highest saddle on the lowest route that was found from the adatom's lowest site to a copy of it, less that site's energy. On flat faces, mostly of metals, r²SCAN+rVV10's barriers have a median error of 26% against 87 measurements, which misses our mark of 20%."], "members": [{"member": "Ni(100)", "RPBE": 0.618, "r²SCAN+rVV10": 0.68}, {"member": "Ni(111)", "RPBE": 0.069, "r²SCAN+rVV10": 0.083}], "agreement": {"margin": 0.02, "r²SCAN+rVV10 against RPBE": {"on_each_member's_sign": {"agree": 2, "disagree": 0}, "on_each_pair's_order": {"agree": 1, "disagree": 0}, "mean_difference": 0.038, "mean_absolute_difference_as_percent_of_the_mean_size": 11.1, "mean_absolute_difference_in_changes_between_members_as_percent_of_their_mean_size": 8.7}}}, {"quantity": "adsorption energy, in eV", "methods_and_checks": ["Plane-wave PAW in the DFT code. Sites and paths were searched on a learned potential that was corrected to each member's first method, and were converged in every semilocal one, while any hybrid's values are single points. An adsorption energy is from the clean slab and the free atom, and is negative where the atom binds. Against 26 measured adsorption energies of metal atoms, nearly all on metals, r²SCAN+rVV10's median error is 26% (0.53 eV; always guessing the measured median gives 15%), and it binds too strongly in 21. That misses our mark of 10%."], "members": [{"member": "Ni(100)", "RPBE": -3.866, "r²SCAN+rVV10": -4.618}, {"member": "Ni(111)", "RPBE": -3.489, "r²SCAN+rVV10": -4.153}], "agreement": {"margin": 0.02, "r²SCAN+rVV10 against RPBE": {"on_each_member's_sign": {"agree": 2, "disagree": 0}, "on_each_pair's_order": {"agree": 1, "disagree": 0}, "mean_difference": -0.708, "mean_absolute_difference_as_percent_of_the_mean_size": 19.3, "mean_absolute_difference_in_changes_between_members_as_percent_of_their_mean_size": 23.3}}}]}